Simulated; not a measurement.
{"formula": "Ca2PaPuN4", "space_group": "P2/m", "property": "orbital make-up of the electronic states", "method": {"name": "r²SCAN, with Löwdin's projections of the states", "program": "our DFT code", "known_error": "In our tests on 61 crystals, our DFT code and VASP agreed within 0.05 eV on a centre and 1 point on a share nine times in ten, but another choice of orbitals often changes a share by 10 to 60% of itself, and typically moves a centre by 0.1 eV, or by 0.3 for an early metal's d and 0.7 for a metal's p."}, "notes": ["Our DFT code projects the states on free atoms' orbitals, made orthogonal by Löwdin's method, and our own script averages over energy, so counts and shares are approximate.", "A shell's centre is the mean energy of the middle 80% of its filled states, over all its element's atoms, and its marks are the means around their 10% and 90% points. Its count includes its share of the bonds, so a formally empty shell has one too.", "What a shell has below the lowest energy that is counted, as in the 2s bands of N, O and F, is left out, so its count can be short.", "Energies are from the Fermi level, and states are counted down to −12 eV. A shell may have gaps between its marks, so its centre is a mean and needn't be a level. Weight in a distant band can pull a mark far out, and the centre too.", "In reality the 5f states of Pa and Pu are much changed by spin–orbit coupling and by correlation, which are left out, so their figures are only a rough guide.", "Densities of states are of both spins, and are converged to about 5%, except beside narrow peaks and in dips. Those at the Fermi level are averaged over about 0.1 eV, so beside a steep edge they take in its tail.", "The rest of the states lies in shells that aren't named, such as most elements' outer s, or in no orbital, as between the atoms. Most metals' empty p shells aren't projected on, so their neighbours' counts and shares take in part of that weight.", "The empty d shell of Ca is projected on for the shares, and not for the counts.", "The d shells of Ca, Pa and Pu are wide enough to take in part of the neighbours' states, so their weight in the filled states and at the Fermi level can be too high.", "The remaining notes are on the crystal's structure and ground state.", "Few compounds of Pa have been made, so a missing competing phase is likelier than usual.", "A partly filled 5f shell has several states in r²SCAN, and a calculation can end in one that is up to 0.1 eV per atom above the lowest, with another gap and another ranking of the magnetic orders. In our tests, r²SCAN's volumes for metals with moments on plutonium ran from 6% too small to 10% too large.", "The ground state's moments on plutonium are the spins alone, without the orbital moments that spin–orbit coupling brings. The real moments on plutonium, and their order, may be quite different, and in many such metals they vanish.", "DFT can miss strong correlation in the 5f bands of protactinium and plutonium, so the real states at the Fermi level may be quite different.", "r²SCAN can give a metal moments that are too large, or that the real one lacks, and can choose the wrong order."], "caution": "The crystal's structure or ground state is in some doubt; see the notes after the results.", "structure": {"cell": {"a": 6.05, "b": 3.554, "c": 6.115, "beta": 109.6}, "sites": [["Ca", "1a", 0, 0, 0], ["Ca", "1f", 0, 0.5, 0.5], ["Pa", "1e", 0.5, 0.5, 0], ["Pu", "1g", 0.5, 0, 0.5], ["N", "2m", 0.2801, 0, 0.7734], ["N", "2n", 0.2813, 0.5, 0.2452]], "relaxed_in": "r²SCAN", "starting_structure": "a calculated one from the Alexandria database"}, "values": {"filled_shells": {"Pa 6d": {"electrons_per_atom": 2.0, "centre_eV": -3.91, "lower_mark_eV": -5.0, "upper_mark_eV": -2.4}, "Pa 5f": {"electrons_per_atom": 1.5, "centre_eV": -2.8, "lower_mark_eV": -4.1, "upper_mark_eV": -1.1}, "Pu 6d": {"electrons_per_atom": 1.6, "centre_eV": -3.52, "lower_mark_eV": -4.8, "upper_mark_eV": -1.9}, "Pu 5f": {"electrons_per_atom": 5.1, "centre_eV": -1.08, "lower_mark_eV": -3.0, "upper_mark_eV": -0.4}, "N 2p": {"electrons_per_atom": 4.1, "centre_eV": -3.28, "lower_mark_eV": -4.6, "upper_mark_eV": -2.2}}, "states_at_the_fermi_level_per_eV_per_atom": 0.091, "mean_states_per_eV_per_atom_in_ranges_from_the_fermi_level": {"−1.5 to 0 eV": 0.4, "−0.3 to 0 eV": 0.11, "0 to 0.3 eV": 0.14, "0 to 1.5 eV": 0.85}, "shares_at_the_fermi_level_percent": {"Pu 5f": 36, "Ca 3d": 20, "Pa 5f": 12, "N 2p": 11, "Pu 6d": 11, "Pa 6d": 7, "the rest": 2}, "states_at_the_fermi_level_per_eV_per_atom_of_its_element": {"Ca 3d": 0.074, "Pa 6d": 0.052, "Pa 5f": 0.09, "Pu 6d": 0.081, "Pu 5f": 0.26, "N 2p": 0.021}}, "ground_state": {"method": "r²SCAN", "program": "our DFT code", "energy_above_hull_meV_per_atom": 36, "magnetic_order": "ferromagnetic"}, "notes_on_the_results": {"notes": ["Within 1.5 eV of the Fermi level the density of states, per eV and atom and averaged over about 0.1 eV, is highest (1.49) at +1.25 eV. Within 1.5 eV of the Fermi level it is lowest (0.088) at +0.05 eV.", "The remaining notes are on the crystal's structure and ground state.", "The ground state's bands, in r²SCAN, touch or overlap only slightly, and that functional can close a real gap.", "Spin–orbit coupling takes the ground state's density of states at the Fermi level from 0.09 to 0.15 per eV per atom."]}, "run_times": {"this_property": ["Our DFT code, r²SCAN single point with density of states, 2 runs (8 atoms, 360 k-points, 2,736-point k-mesh for the density of states, spin-polarised): 42 to 71 s each on 16 vCPUs.", "Of these, the runs added for the analysis of the shells (methods run: r²SCAN) used 11 vCPU-minutes.", "Of these, the runs added for the analysis of the Fermi level (methods run: r²SCAN) used 19 vCPU-minutes.", "A calculation may also rest on runs that weren't added for it."]}}